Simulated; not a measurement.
{"formula": "CsBaPO4", "space_group": "Pnma", "property": "relaxed structure and formation energy", "method": {"name": "r²SCAN", "program": "dft", "known_error": "On oxides and halides in our tests, it missed measured formation enthalpies by 0.07 eV per atom and volumes by 1% on average. Its competing phases and elements may have used any of our builds. Put on one zero, their energies agreed within 0.13 meV per atom in nine of ten, but about one magnetic run in fifty ended in another state."}, "notes": ["A learned potential took the relaxation's first steps, and DFT finished it. No distortion of lower symmetry was looked for, except any that an order of spins or orbitals brings, so the crystal may be unstable against one.", "The hull is built from a list of measured and predicted phases of these elements, in the same method. Most of those were relaxed by a learned potential and then loosely by DFT, which in a few left the potential's cell as it was.", "A label such as O1 counts that element's sites, in the structure's order.", "The formation energy is relative to bcc Cs, bcc Ba, black P (measured enthalpies usually start from red P or else from white P, which lies higher) and O₂ molecules.", "The gap in r²SCAN is typically 20 to 30% too narrow, by our tests."], "caution": "Some of these results are doubtful; see the notes after them.", "values": {"formation_energy_eV_per_atom": -2.854, "energy_above_hull_meV_per_atom": 0, "cohesive_energy_eV_per_atom": 5.35, "band_gap_eV": 6.01, "gap_is_direct": true, "least_direct_gap_eV": 6.01, "density_g_per_cm3": 4.98, "volume_Å3_per_atom": 17.4, "magnetic_order": "none", "dimensions_of_bonding": 3, "is_polar": false, "nearest_neighbours_Å": {"P–O": 1.55, "Ba–O": 2.67, "Cs–O": 2.96}, "neighbours": {"Cs": "10 O at 2.96 to 3.35 Å [1 more O at 3.60 Å]", "Ba": "9 O at 2.67 to 3.37 Å", "P": "4 O at 1.55 Å", "O1": "1 P at 1.55 Å, 3 Ba (1 at 2.85 and 2 at 3.06 Å) and 1 Cs at 3.10 Å", "O2": "1 P at 1.55 Å, 2 Ba at 2.67 and 3.37 Å and 3 Cs (2 at 2.96 and 1 at 3.17 Å)", "O3": "1 P at 1.55 Å, 2 Ba at 2.81 and 2.84 Å and 3 Cs (1 at 3.11, 1 at 3.14 and 1 at 3.35 Å)"}, "shortest_distances_of_other_pairs_Å": {"Ba–P": 3.36, "Cs–P": 3.45, "Cs–Ba": 3.97}, "lowest_mixture_of_other_formulas": [{"formula": "Ba3(PO4)2", "space_group": "R-3m", "share_of_atoms": 0.619, "formation_energy_eV_per_atom": -3.151, "structure_is_from": "the Materials Project"}, {"formula": "Cs3PO4", "space_group": "Pnma", "share_of_atoms": 0.381, "formation_energy_eV_per_atom": -2.348, "structure_is_from": "the Materials Project"}], "energy_above_that_mixture_meV_per_atom": -9}, "structure": {"cell": {"a": 8.095, "b": 5.744, "c": 10.479}, "sites": [["Cs", "4c", 0.1412, 0.25, 0.0811], ["Ba", "4c", 0.0104, 0.25, 0.6848], ["P", "4c", 0.2159, 0.25, 0.4062], ["O", "4c", 0.0246, 0.25, 0.413], ["O", "4c", 0.285, 0.25, 0.5443], ["O", "8d", 0.2256, 0.528, 0.8353]], "relaxed_in": "r²SCAN", "before_relaxation": {"source": "a guess, made by putting other elements into another crystal's structure, and relaxing or resizing it with learned potentials", "space_group": "Pnma", "cell": {"a": 8.131, "b": 5.731, "c": 10.528}, "sites": [["Cs", "4c", 0.1387, 0.25, 0.0762], ["Ba", "4c", 0.018, 0.25, 0.6811], ["P", "4c", 0.2118, 0.25, 0.4006], ["O", "4c", 0.0215, 0.25, 0.4112], ["O", "4c", 0.2847, 0.25, 0.5367], ["O", "8d", 0.2325, 0.5267, 0.8296]]}}, "notes_on_the_results": {"notes": ["Through its 9 O, Ba shares faces with 2 Ba, edges with 2 Ba and 3 P, and corners with 2 Ba and 3 P. Through its 4 O, P shares edges with 3 Ba, and corners with 3 Ba. That count leaves out Cs.", "Learned potentials relaxed some other structures of this formula and put them higher, and DFT didn't calculate them, so one may still be lower. The nearest is in space group P2_1/m, and is estimated to lie about 30 meV per atom higher.", "The relaxed crystal is itself among the listed phases, one built by analogy with a form of KBaPO₄.", "No moments survive from a start with parallel spins.", "The band gap is direct, at Γ."]}, "run_times": {"relaxation_and_ground_state": ["The learned potential PET-MAD, first guess at the structure, which DFT may not use (28 atoms): 16 s on 4 vCPUs (AMD EPYC).", "r²SCAN single point (28 atoms, 24 k-points, spin-polarised): 72 s on 4 vCPUs (Intel Xeon).", "r²SCAN single point (28 atoms, 90 k-points): 11 s on 16 vCPUs (Intel Xeon).", "r²SCAN relaxation (28 atoms, 24 k-points, 6 steps): 17 s on 16 vCPUs (Intel Xeon).", "r²SCAN single point with band energies (28 atoms, 24 k-points, bands at 57 k-points): 56 s on 16 vCPUs (Intel Xeon).", "r²SCAN single point with band energies (28 atoms, 24 k-points, bands at 4 k-points): 30 s on 4 vCPUs (Intel Xeon).", "Together these used 30 vCPU-minutes."]}}